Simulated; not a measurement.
{"formula": "NiCd", "space_group": "Fd-3m", "property": "plasma frequency and Fermi velocity", "method": {"name": "r²SCAN", "program": "The DFT code and BoltzTraP2 26.3.1", "known_error": "In our tests on 28 metals, its plasma frequencies missed the measured ones by 13% in the median and were mostly too high, most of all in the magnets Fe and FeSn, at 1.7 and 2.6 times the measured."}, "notes": ["BoltzTraP2 interpolated the bands from 7140 irreducible k-points. The sums over the Fermi surface are at 300 K, without spin–orbit coupling. The plasma frequency is Drude's, unscreened. All electrons are taken to have one mean free path λ, which isn't calculated. Correlations that make electrons heavier are left out.", "These are the figures of the magnetic order that is given, and can change much with that order.", "The remaining notes are on the crystal's structure and ground state.", "r²SCAN can give a metal moments that are too large, or that the real one lacks, and can choose the wrong order."], "caution": "The crystal's structure or ground state is in some doubt; see the notes after the results.", "values": {"plasma_frequency_eV": 4.6, "rms_fermi_velocity_1e5_m_per_s": 4.54, "resistivity_times_mean_free_path_1e-16_ohm_m2": 13.5, "spin_polarisation_of_current_percent": 72}, "structure": {"origin_choice": 2, "cell": {"a": 11.349}, "sites": [["Ni", "16c", 0, 0, 0], ["Ni", "32e", 0.202, 0.202, 0.202], ["Cd", "48f", 0.4268, 0.125, 0.125]], "relaxed_in": "r²SCAN", "starting_structure": "a measured one from the Crystallography Open Database"}, "ground_state": {"method": "r²SCAN", "program": "dft", "energy_above_hull_meV_per_atom": 15, "magnetic_order": "ferromagnetic"}, "notes_on_the_results": {"notes": ["The mean plasma frequency is 4.27 eV for the majority spin and 1.72 eV for the minority spin, which add in squares. In these sums the two spins have 0.22 and 0.38 states per eV and atom, with root-mean-square velocities of 6.88 and 2.14 × 10⁵ m/s. With one relaxation time, the current's spin polarisation is 72%, in favour of the majority spin.", "The remaining notes are on the crystal's structure and ground state.", "Learned potentials relaxed some other structures of this formula and put them higher, and DFT didn't calculate them, so one may still be lower."]}, "run_times": {"this_property": ["r²SCAN single point with band energies, 60 runs (24 atoms, 6×6×6 k-mesh, spin-polarised): from 28 s (bands at 16 k-points) to 6.2 min (bands at 160 k-points) on 16 vCPUs, summing to 2.1 h.", "BoltzTraP2, band interpolation and Boltzmann transport, 7 runs (24 atoms): from 10 s (25 bands, 29 irreducible k-points) to 2.0 min (26 bands, 2,600 irreducible k-points) on 4 vCPUs (Intel Xeon), summing to 4.0 min.", "BoltzTraP2, band interpolation and Boltzmann transport (24 atoms, 26 bands, 7,140 irreducible k-points): 11 min on 32 vCPUs (AMD EPYC).", "Together these used 40 vCPU-hours."]}}